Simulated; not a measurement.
{"formula": "Pd3Al", "space_group": "I4/mcm", "property": "relaxed structure and formation energy", "method": {"name": "r²SCAN", "program": "dft", "known_error": "On alloys and other crystals with few anions or none in our tests, it missed measured formation enthalpies by 0.05 eV per atom and volumes by 1.5% on average. Its competing phases and elements may have used any of our builds. Put on one zero, their energies agreed within 0.13 meV per atom in nine of ten, but about one magnetic run in fifty ended in another state."}, "notes": ["A learned potential took the relaxation's first steps, and DFT finished it. No distortion of lower symmetry was looked for, except any that an order of spins or orbitals brings, so the crystal may be unstable against one.", "The hull is built from a list of measured and predicted phases of these elements, in the same method. Most of those were relaxed by a learned potential and then loosely by DFT, which in a few left the potential's cell as it was.", "In our tests the cohesive energies of 22 transition metals missed by 0.4 eV per atom on average, and a compound carries its elements' errors in proportion.", "The states at the Fermi level are averaged over about 0.1 eV.", "A label such as Pd1 counts that element's sites, in the structure's order.", "The formation energy is relative to fcc Pd (ferromagnetic in r²SCAN, unlike the real metal; the moments lower that metal by about 10 meV per Pd atom) and fcc Al."], "values": {"formation_energy_eV_per_atom": -0.639, "energy_above_hull_meV_per_atom": 12, "cohesive_energy_eV_per_atom": 4.61, "band_gap_eV": 0.0, "states_at_fermi_level_per_eV_per_atom": 0.41, "unenhanced_sommerfeld_coefficient_mJ_per_K2_per_mol_of_atoms": 0.97, "density_g_per_cm3": 9.88, "volume_Å3_per_atom": 14.55, "magnetic_order": "none", "dimensions_of_bonding": 3, "is_polar": false, "nearest_neighbours_Å": {"Pd–Al": 2.51}, "neighbours": {"Pd1": "4 Al at 2.68 Å and 8 Pd at 2.80 Å [distorted cuboctahedron]", "Pd2": "4 Al (2 at 2.51 and 2 at 3.06 Å) and 9 Pd (4 at 2.74, 4 at 2.80 and 1 at 2.99 Å)", "Al": "12 Pd (4 at 2.51, 4 at 2.68 and 4 at 3.06 Å) [distorted cuboctahedron]"}, "shortest_distances_of_other_pairs_Å": {"Al–Al": 3.8}, "lowest_mixture_of_other_formulas": [{"formula": "Pd13Al5", "space_group": "C2/m", "share_of_atoms": 0.75, "formation_energy_eV_per_atom": -0.714, "structure_is_by_analogy": true}, {"formula": "Pd5Al", "space_group": "Pnma", "share_of_atoms": 0.25, "formation_energy_eV_per_atom": -0.463, "structure_is_from": "the Materials Project"}], "energy_above_that_mixture_meV_per_atom": 12}, "structure": {"cell": {"a": 5.369, "c": 8.079}, "sites": [["Pd", "4a", 0, 0, 0.25], ["Pd", "8h", 0.1971, 0.6971, 0], ["Al", "4b", 0, 0.5, 0.25]], "relaxed_in": "r²SCAN", "before_relaxation": {"source": "a calculated one from the Alexandria database", "space_group": "I4/mcm", "cell": {"a": 5.419, "c": 8.154}, "sites": [["Pd", "4a", 0, 0, 0.25], ["Pd", "8h", 0.1972, 0.6972, 0], ["Al", "4b", 0, 0.5, 0.25]]}}, "notes_on_the_results": {"notes": ["Another structure of this formula, one built by analogy with a form of Pt₃Al, in space group P4/mbm, is level with the crystal, and has nearly the same volume.", "The relaxed crystal is itself among the listed phases, one built by analogy with a form of Pt₃Al.", "No lower state came from starting with parallel spins."]}, "run_times": {"relaxation_and_ground_state": ["The learned potential PET-MAD, first guess at the structure, which DFT may not use (8 atoms): 18 s on 4 vCPUs (AMD EPYC).", "r²SCAN single point, 5 runs (8 atoms): from 6 s (7×7×7 k-mesh, light settings) to 12 s (7×7×7 k-mesh, spin-polarised, light settings) on 4 vCPUs (AMD EPYC), summing to 44 s.", "r²SCAN relaxation (8 atoms, 7×7×7 k-mesh, 6 steps): 13 s on 4 vCPUs (AMD EPYC).", "r²SCAN relaxation (8 atoms, 9×9×9 k-mesh, 4 steps): 8 s on 16 vCPUs (AMD EPYC).", "r²SCAN single point with band energies (8 atoms, 432 k-points, bands at 163 k-points): 14 s on 4 vCPUs (AMD EPYC).", "Together these used 8.1 vCPU-minutes."]}}